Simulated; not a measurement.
{"formula": "ZnS", "space_group": "R3m", "property": "refractive index and optical absorption", "method": {"name": "r²SCAN by independent particles, moved to HSE06's gap, without excitons, local fields, phonons or spin–orbit coupling", "program": "dft", "known_error": "In our tests on 54 crystals with direct gaps over 1.2 eV, it missed the refractive index measured below the gap by 3% on average, while Abbe numbers were about a quarter too high, and absorption near the edge was often only half the measured."}, "notes": ["The onsets share the error of HSE06's gap. In our tests on 150 semiconductors to which it gave 1 to 4 eV, HSE06 missed the measured gap by 0.3 eV on average, and was up to about 1 eV too narrow in ionic ones.", "The remaining notes are on the crystal's structure and ground state.", "The gap in r²SCAN is typically 20 to 30% too narrow, by our tests."], "structure": {"cell": {"a": 3.807, "c": 46.802}, "sites": [["Zn", "3a", 0, 0, 0], ["Zn", "3a", 0, 0, 0.1334], ["Zn", "3a", 0, 0, 0.2667], ["Zn", "3a", 0, 0, 0.4001], ["Zn", "3a", 0, 0, 0.5335], ["S", "3a", 0, 0, 0.0499], ["S", "3a", 0, 0, 0.1833], ["S", "3a", 0, 0, 0.3166], ["S", "3a", 0, 0, 0.45], ["S", "3a", 0, 0, 0.5834]], "relaxed_in": "r²SCAN", "starting_structure": "a measured one from the Crystallography Open Database"}, "values": {"refractive_index_at_long_wavelengths": 2.28, "electronic_permittivity": 5.2, "refractive_index_at_589_nm": 2.37, "refractive_index_at_589_nm_by_polarisation": {"across c": 2.36, "along c": 2.38}, "birefringence_at_long_wavelengths": 0.014, "birefringence_at_589_nm": 0.016, "abbe_number": 20, "onset_of_direct_absorption_at_1_per_μm_eV": 3.47, "onset_above_band_gap_eV": 0.04, "onset_of_direct_absorption_at_10_per_μm_eV": 4.74, "direct_absorption_at_589_nm_per_μm": 0, "efficiency_of_an_ideal_solar_cell_0.5_μm_thick_by_direct_absorption_percent": 1.4}, "measured": ["Measured on ZnS (phase not stated): electronic permittivity 5.14 (298 K).", "Measured on ZnS (cubic, F-43m): electronic permittivity 5.13.", "Measured on ZnS (zincblende, F-43m): electronic permittivity 5.14.", "Measured on ZnS (F-43m): refractive index 2.3624 (polycrystal, at 600 nm, 295 K).", "Measured on ZnS (wurtzite, P63mc): refractive index 2.26 (at 2000 nm, in the basal plane).", "Measured on ZnS (P63mc): refractive index 2.372 (single crystal, at 589 nm, along c, 298 K, uniaxial crystal).", "Measured on ZnS (cubic, F-43m): refractive index 2.4 (at 632 nm, 298 K).", "Measured on ZnS (P63mc): refractive index 2.368 (single crystal, at 589 nm, in the basal plane, 298 K, uniaxial crystal).", "Measured on ZnS (P63mc): refractive index 2.378 (single crystal, at 589 nm, along c, uniaxial polymorph).", "Measured on ZnS (cubic, F-43m): refractive index 2.3 (at 1060 nm, 298 K).", "Measured on ZnS (hexagonal, P63mc): refractive index 2.36 (at 633 nm, along c).", "Measured on ZnS (wurtzite, P63mc): size of the birefringence 0.02.", "Measured on ZnS (wurtzite, P63mc): size of the birefringence 0.004 (single crystal, at 1400 nm)."], "ground_state": {"method": "r²SCAN", "program": "dft", "energy_above_hull_meV_per_atom": 0, "magnetic_order": "none"}, "notes_on_the_results": {"notes": ["Every transition is moved up by 0.67 eV, which makes the least direct gap 3.43 eV, as in HSE06. That is also its band gap.", "The transition across r²SCAN's least direct gap, at Γ, is allowed: its Kane energy 2|p|²/m is 7.1 eV, as a mean over polarisations (11 across c and 0.00 along c). That is summed over the 2 transitions within about 0.03 eV of the lowest. Another strong transition lies only 0.07 eV higher, and isn't counted.", "The polarisations' onsets lie close together: their spread, from where one reaches 1 per μm to where all do, is 0.06 eV.", "Up to 10 eV, the mean ε₂, smoothed, has a peak of 11 at 7.0 eV."]}, "run_times": {"this_property": ["HSE06 single point (10 atoms, 64 k-points): 29 s on 16 vCPUs (AMD EPYC).", "r²SCAN single point with independent-particle optics, 2 runs (10 atoms, 121 k-points): 22 s (1 k-point for the optics, 19 empty bands) and 4.4 min (39 empty bands) on 4 vCPUs (AMD EPYC).", "Together these used 27 vCPU-minutes."]}}